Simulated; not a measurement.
{"formula": "Li2YZrF8", "space_group": "I-4", "property": "refractive index and optical absorption", "method": {"name": "r²SCAN by independent particles, moved to HSE06's gap, without excitons, local fields, phonons or spin–orbit coupling", "program": "dft", "known_error": "We have no test on magnets, and in our tests on 54 other crystals with direct gaps over 1.2 eV, it missed the refractive index measured below the gap by 3% on average."}, "notes": ["In a magnet one shift for all transitions is crude, and those within an ion's own shell, which colour many such crystals, are missing.", "The onsets share the error of HSE06's gap. We have no test on such magnets, and in our tests on 44 magnetic insulators of 3d metals HSE06 missed the measured gap by 0.7 eV on average.", "The remaining notes are on the crystal's structure and ground state.", "r²SCAN can choose the wrong magnetic order, or give one to a crystal that really has none."], "caution": "The crystal's structure or ground state is in some doubt; see the notes after the results.", "values": {"refractive_index_at_long_wavelengths": 1.52, "electronic_permittivity": 2.32, "refractive_index_at_589_nm": 1.53, "refractive_index_at_589_nm_by_polarisation": {"across c": 1.53, "along c": 1.54}, "birefringence_at_long_wavelengths": 0.007, "birefringence_at_589_nm": 0.006, "abbe_number": null, "onset_of_direct_absorption_at_1_per_μm_eV": 2.8, "onset_above_band_gap_eV": 0.06, "onset_of_direct_absorption_at_10_per_μm_eV": 10.09, "direct_absorption_at_589_nm_per_μm": 0, "efficiency_of_an_ideal_solar_cell_0.5_μm_thick_by_direct_absorption_percent": 1.8}, "structure": {"cell": {"a": 5.131, "c": 10.564}, "sites": [["Li", "2a", 0, 0, 0], ["Li", "2c", 0, 0.5, 0.25], ["Y", "2b", 0, 0, 0.5], ["Zr", "2d", 0, 0.5, 0.75], ["F", "8g", 0.1552, 0.2863, 0.9156], ["F", "8g", 0.1676, 0.7763, 0.3337]], "relaxed_in": "r²SCAN", "starting_structure": "a calculated one from the Alexandria database"}, "ground_state": {"method": "r²SCAN", "program": "dft", "energy_above_hull_meV_per_atom": 44, "magnetic_order": "ferromagnetic", "kind_of_order_is_decided_in_this_method": false}, "notes_on_the_results": {"notes": ["Every transition is moved up by 1.33 eV, which makes the least direct gap 2.73 eV, as in HSE06. That is also its band gap.", "The transition across r²SCAN's least direct gap, at Γ, is forbidden or nearly so: its Kane energy 2|p|²/m is under 0.01 eV. No transition at that point up to 3.0 eV higher has a mean Kane energy of 1 eV.", "The polarisations' onsets lie close together: their spread, from where one reaches 1 per μm to where all do, is 0.01 eV.", "The mean index rises by 0.0125 from 656 to 486 nm, for an Abbe number of 42.9, which doesn't count, since the crystal absorbs at or near those wavelengths.", "Sunlight (AM1.5G) offers 3.7 mA/cm² above the band gap of 2.73 eV, of which a film 500 nm thick on a mirror, with no reflection at its front, absorbs 0.8. With only the radiative loss of a perfect absorber with that gap, a film's efficiency would be 1.8%.", "The remaining notes are on the crystal's structure and ground state.", "The magnetic order is undecided, since the lowest states are too close to rank with confidence.", "Without a U, the gap in r²SCAN of a compound with moments on an open d shell can be several times too narrow."]}, "run_times": {"this_property": ["HSE06 single point (12 atoms, 4×4×4 k-mesh, spin-polarised): 18 s on 16 vCPUs (Intel Xeon).", "r²SCAN single point with independent-particle optics (12 atoms, 300 k-points, 150-point k-mesh for the optics, 86 bands, k·p interpolation between the k-points, spin-polarised): 2.0 min on 4 vCPUs (Intel Xeon).", "r²SCAN single point with independent-particle optics (12 atoms, 300 k-points, 1 k-point for the optics, 26 empty bands, spin-polarised): 62 s on 4 vCPUs (Intel Xeon).", "Together these used 17 vCPU-minutes."]}}